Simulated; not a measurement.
{"formula": "Tl4PbTe3", "space_group": "I4/mcm", "property": "Bader charges", "method": {"name": "r²SCAN+rVV10, with Bader's analysis of the density", "program": "our DFT code", "known_error": "In our tests on over 100 crystals, our DFT code's and VASP's mean charges of an element differed by 0.01 e in the median, and by about 0.3 e at most, in perchlorates, where our DFT code's match a calculation with all the electrons."}, "notes": ["Sites are numbered by element in the order of the structure's list, and are given only where an element's atoms differ by 0.05 e or more.", "A Bader charge is not an oxidation state: in a salt it's usually smaller, and in an alloy it also counts how the atoms share the space.", "Our own script averages the atoms' charges, and gives any maximum of the density on a bond between two like atoms of a non-metal or metalloid to those atoms.", "The values leave out spin–orbit coupling.", "The remaining notes are on the crystal's structure and ground state.", "The ground state's two gaps alone don't show whether spin–orbit coupling has inverted the bands.", "Without spin–orbit coupling, the gap in r²SCAN+rVV10 of a compound of Pb, Bi or Po can be far wider than the real one, as it is in PbTe and Bi₂Te₃.", "With spin–orbit coupling a gap in r²SCAN+rVV10 is usually too narrow, unless the bands are inverted, so it needn't be nearer the real one than the gap without."], "structure": {"cell": {"a": 8.87, "c": 13.137}, "sites": [["Tl", "16l", 0.146, 0.646, 0.1605], ["Pb", "4c", 0, 0, 0], ["Te", "4a", 0, 0, 0.25], ["Te", "8h", 0.3356, 0.8356, 0]], "relaxed_in": "r²SCAN+rVV10", "starting_structure": "a measured one from the Crystallography Open Database"}, "values": {"mean_charges_e": {"Tl": 0.38, "Pb": 0.73, "Te": -0.76}, "charges_of_unlike_sites_e": {"Te1": -0.8, "Te2": -0.73}, "mean_basin_volumes_Å3": {"Tl": 28.9, "Pb": 27.1, "Te": 38.6}}, "ground_state": {"method": "r²SCAN+rVV10", "program": "our DFT code", "energy_above_hull_meV_per_atom": 0, "magnetic_order": "none"}, "run_times": {"this_property": ["Our DFT code, r²SCAN+rVV10 single point with Bader charges (16 atoms, 75 k-points): 41 s on 4 vCPUs (AMD EPYC)."]}}